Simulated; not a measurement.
{"formula": "Mg2FeCo3", "space_group": "R-3m", "property": "electric field gradients and quadrupole couplings", "method": {"name": "r²SCAN", "program": "dft", "known_error": "In our tests on 74 crystals, none a known magnet or with a U, 83 quadrupole couplings lay typically 10% from the measured ones, but small ones can be far off, and in four salts with nearly degenerate d orbitals Fe's Mössbauer splittings were mostly 1.6 to 3 times too large."}, "notes": ["The gradients are for atoms at rest. Vzz is the tensor's principal value of largest size. A coupling is the size of eQVzz/h, for the isotope's tabulated quadrupole moment Q (Stone, IAEA, INDC(NDS)-0833, 2021).", "The gradients are those of the magnetic state, whose order, uneven filling of the orbitals or slight distortion can give a site a gradient or an asymmetry that the structure's symmetry forbids. Where it makes a site's atoms differ, the largest is given. An NQR line leaves out the hyperfine field of that order, which would split it.", "The remaining notes are on the crystal's structure and ground state.", "r²SCAN puts the magnetic metals Cr, Fe and Co too low in energy beside many of their compounds, so one that has been made can seem unstable, most of all where that element is among its competing phases.", "r²SCAN can give a metal moments that are too large, or that the real one lacks, and can choose the wrong order."], "caution": "Some of these results are doubtful; see the notes after them.", "structure": {"cell": {"a": 4.862, "c": 11.921}, "sites": [["Mg", "6c", 0, 0, 0.3767], ["Fe", "3a", 0, 0, 0], ["Co", "9d", 0.5, 0, 0.5]], "relaxed_in": "r²SCAN", "starting_structure": "a calculated one from the Alexandria database"}, "values": {"sites": {"Mg": {"Vzz_1e21_V_per_m2": 0.04, "asymmetry": 0.0, "isotope": "25Mg", "quadrupole_coupling_size_MHz": 0.201, "highest_NQR_line_MHz": 0.06}, "Fe": {"Vzz_1e21_V_per_m2": -9.01, "asymmetry": 0.0}, "Co": {"Vzz_1e21_V_per_m2": -4.37, "asymmetry": 0.1, "Vzz_axis": "at 20° to its shortest bond (to Fe)", "isotope": "59Co", "quadrupole_coupling_size_MHz": 44.4, "highest_NQR_line_MHz": 9.51}}}, "ground_state": {"method": "r²SCAN", "program": "dft", "energy_above_hull_meV_per_atom": 99, "magnetic_order": "ferromagnetic"}, "notes_on_the_results": {"notes": ["Among the atoms of Co, Vzz lies along 3 different directions.", "By Löwdin's projections, Co's d orbitals hold 7.86 electrons, and dxy + dx²−y² − (dxz + dyz)/2 − dz² is +0.09, with z along the axis of Vzz. These counts move charge from anions to cations, so they compare only between sites with like neighbours, and to about 0.03 electron. A positive imbalance makes Vzz more positive, but uneven p orbitals, which aren't counted, often outweigh it.", "At Mg and Fe, a coarser mesh of k-points may change the gradient by up to a quarter, or by 0.04 × 10²¹ V/m² where it is small."]}, "run_times": {"this_property": ["r²SCAN single point with electric field gradients, 2 runs (6 atoms, spin-polarised): 33 s (13×13×13 k-mesh) and 59 s (17×17×17 k-mesh) on 16 vCPUs (AMD EPYC).", "r²SCAN single point (6 atoms, 10×10×10 k-mesh, spin-polarised): 61 s on 4 vCPUs (AMD EPYC).", "Together these used 29 vCPU-minutes."]}}